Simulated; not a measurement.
{"formula": "Sr2PdO3", "space_group": "Immm", "property": "quasiparticle band gap", "method": {"name": "G₀W₀ from r²SCAN with the DFT code's correction for the incomplete basis, without phonons or spin–orbit coupling, but for the values that name the coupling", "program": "The DFT code, with the basis correction from", "known_error": "In our tests on 13 compounds of Ru, Pd, Os, Ir or Pt, G₀W₀ from r²SCAN with the basis correction and the self-energy's diagonal alone missed 8 measured band gaps by 0.1 eV on average (by 13% in the median) and by 0.3 at worst, and was too wide in 5 and too narrow in 3. It lay from 0.12 eV below to 0.54 eV above the 5 measured optical gaps, which excitons can lower, and differed from them by 10% in the median. Spin–orbit coupling was included in those tests. No compound in those tests contains O, or has a measured gap over 2 eV, so the error may be larger here."}, "notes": ["For the gap with spin–orbit coupling, each band edge is moved as the coupling moves it in r²SCAN.", "Excitons absorb light below this gap: by some tens of meV in a covalent semiconductor, by up to several tenths of an eV in an oxide, and by 1 to 4 eV where molecular ions or separate groups, such as NO₂⁻ or VO₄³⁻, hold them.", "Coordinates of k are in the reciprocal axes of the conventional cell."], "values": {"band_gap_eV": 2.07, "gap_type": "indirect", "valence_top_at": "zone-boundary point k = (0, 0.5, 0.5)", "conduction_bottom_at": "Γ", "least_direct_gap_eV": 2.38, "least_direct_gap_at": "zone-boundary point k = (0, 0, 1)", "numerical_error_eV": 0.25, "quasiparticle_weight_at_valence_top": 0.74, "quasiparticle_weight_at_conduction_bottom": 0.76, "gap_between_the_same_states_in_r²SCAN_eV": 0.58, "gap_between_the_same_states_with_bare_exchange_eV": 10.5, "band_gap_with_spin_orbit_eV": 2.07, "least_direct_gap_with_spin_orbit_eV": 2.39}, "structure": {"cell": {"a": 3.533, "b": 4, "c": 12.797}, "sites": [["Sr", "4i", 0, 0, 0.353], ["Pd", "2a", 0, 0, 0], ["O", "2d", 0.5, 0, 0.5], ["O", "4i", 0, 0, 0.1602]], "relaxed_in": "r²SCAN", "starting_structure": "a measured one from the Crystallography Open Database"}, "ground_state": {"method": "r²SCAN", "program": "dft", "energy_above_hull_meV_per_atom": 0, "band_gap_eV": 0.58, "magnetic_order": "none"}, "notes_on_the_results": {"notes": ["On 200 k-points, with the screening and the empty bands cut off at 100 eV, G₀W₀'s gap is an unconverged 1.89 eV between the final edge states. Extrapolating the mesh, from 72 and 200 points, changes that by 0.00 eV. The DFT code's own correction for the incomplete basis, taken from two further runs on that finer mesh, one without it and one with it and with the program's own choice of bands and screening cutoff, changes it by +0.18 eV. The numerical error is about ±0.25 eV, mostly from the basis. The basis's share of that error isn't measured for this crystal, but is taken as 40% of the correction, and at least 0.25 eV.", "G₀W₀ more than doubles r²SCAN's gap, so it depends more than usual on that start. In our tests on 14 such crystals (with an extrapolated basis), a start from HSE06 gave 0.1 to 1.3 eV more, with a median of 0.45.", "The compact d levels of Pd converge very slowly with the basis in GW, so where they form a band edge, the gap rests on the DFT code's correction for that basis, and may be off by a few tenths of an eV. Its accuracy isn't established for Pd, where the error may be larger.", "Spin–orbit coupling changes r²SCAN's gap by under 0.02 eV.", "As is usual, this G₀W₀ takes only the self-energy's diagonal, and linearises the quasiparticle equation. The weights Z are from the runs without the basis correction.", "The DFT code gives the quasiparticle levels and their correction for the basis, and our own scripts extrapolate them in k-points and interpolate them onto a denser mesh of k-points."]}, "run_times": {"this_property": ["G₀W₀@r²SCAN quasiparticle energies with their ground state (6 atoms, 72 k-points, 233 bands, 100 eV screening cutoff): 16 s on 4 vCPUs (AMD EPYC).", "G₀W₀@r²SCAN quasiparticle energies with their ground state (6 atoms, 200 k-points, 233 bands, 100 eV screening cutoff): 17 s on 16 vCPUs (AMD EPYC).", "r²SCAN single point with band energies (6 atoms, 243 k-points, bands at 30 k-points): 8 s on 4 vCPUs (AMD EPYC).", "G₀W₀@r²SCAN quasiparticle energies without the basis correction, with their ground state (6 atoms, 200 k-points, 233 bands, 100 eV screening cutoff): 5.3 min on 4 vCPUs (Intel Xeon).", "G₀W₀@r²SCAN quasiparticle energies with the basis correction, with their ground state (6 atoms, 200 k-points, 156 bands, 100 eV screening cutoff): 6.0 min on 4 vCPUs (Intel Xeon).", "r²SCAN+SOC single point with band energies (6 atoms, 200 k-points, with a search for the band edges over many further k-points): 8 s on 16 vCPUs (AMD EPYC).", "Together these used 53 vCPU-minutes."]}}